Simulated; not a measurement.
{"formula": "YbPdSb", "space_group": "F-43m", "property": "magnetic moments under pressure", "method": {"name": "r²SCAN, from cells of slightly less and more volume with the shape and atoms relaxed, at 0 K", "program": "dft", "known_error": "In our tests of r²SCAN on three strongly magnetic metals, the net moment's fall with pressure was within 12% of the measured one in two of them, but three times too small in YFe₂, and in 29 crystals whose d ln m/d ln V was 1 or more, another meta-GGA found no magnetic order in half, and typically differed by a factor of two in the rest."}, "notes": ["The values leave out spin–orbit coupling.", "The remaining notes are on the crystal's structure and ground state.", "A real form can lie above another if it is made at high pressure or temperature. DFT can also misrank two forms, as r²SCAN puts rutile above anatase, and hcp Co above bcc.", "r²SCAN binds trivalent Yb too weakly, by about 0.6 eV for each Yb atom beyond its usual error, and divalent YbCl₂ by 0.4, in our tests against measurement. It also puts Yb's filled 4f levels too high, which narrows the gap of a compound of divalent Yb or closes it.", "r²SCAN can give a metal moments that are too large, or that the real one lacks, and can choose the wrong order."], "caution": "Some of these results are doubtful; see the notes after them.", "values": {"log_moment_slope_with_log_volume": null, "hydrostatic_bulk_modulus_GPa": 83.9}, "structure": {"cell": {"a": 6.57}, "sites": [["Yb", "4a", 0, 0, 0], ["Pd", "4c", 0.25, 0.25, 0.25], ["Sb", "4b", 0.5, 0.5, 0.5]], "relaxed_in": "r²SCAN", "starting_structure": "a measured one from the Crystallography Open Database"}, "ground_state": {"method": "r²SCAN", "program": "dft", "energy_above_hull_meV_per_atom": 29, "magnetic_order": "ferromagnetic"}, "notes_on_the_results": {"notes": ["With 2% less and more volume (steps of 0.02 in ln V), and the shape and atoms relaxed, in the same magnetic order, the pressure changes by +1.76 and −1.60 GPa, which is a bulk modulus of 83.9 GPa.", "Its elastic constants didn't settle whether the structure is mechanically stable, and these results are for it with its symmetry kept.", "The remaining notes are on the crystal's structure and ground state.", "Its volume ends 5% larger than in the measured structure from which it began, which is beyond the usual error.", "The crystal lies 29 meV per atom above another structure of this formula, one from the Materials Project in space group Pnma.", "Spin–orbit coupling takes the ground state's largest spin moment from 0.47 to 0.30 μB."]}, "run_times": {"this_property": ["r²SCAN relaxation in a fixed cell, 3 runs (3 atoms, 14×14×14 k-mesh, spin-polarised, 1 step): 40 to 41 s each on 16 vCPUs (AMD EPYC), summing to 2.0 min."]}}